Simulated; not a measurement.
{"formula": "La(OH)2F", "space_group": "P2_1/m", "property": "relaxed structure and formation energy", "method": {"name": "r²SCAN", "program": "dft", "known_error": "On oxides and halides in our tests, it missed measured formation enthalpies by 0.07 eV per atom and volumes by 1% on average. Its competing phases and elements may have used any of our builds. Put on one zero, their energies agreed within 0.13 meV per atom in nine of ten, but about one magnetic run in fifty ended in another state."}, "notes": ["A learned potential took the relaxation's first steps, and DFT finished it. No distortion of lower symmetry was looked for, except any that an order of spins or orbitals brings, so the crystal may be unstable against one.", "The hull is built from a list of measured and predicted phases of these elements, in the same method. Most of those were relaxed by a learned potential and then loosely by DFT, which in a few left the potential's cell as it was.", "The formation energy leaves out zero-point energy, which matters with so much hydrogen.", "A label such as O1 counts that element's sites, in the structure's order.", "Our list of phases has no other structure of this formula, so none was compared.", "The gap in r²SCAN is typically 20 to 30% too narrow, by our tests."], "values": {"formation_energy_eV_per_atom": -2.627, "energy_above_hull_meV_per_atom": 0, "cohesive_energy_eV_per_atom": 5.15, "band_gap_eV": 5.11, "gap_is_direct": true, "least_direct_gap_eV": 5.11, "density_g_per_cm3": 4.63, "volume_Å3_per_atom": 11.47, "magnetic_order": "none", "dimensions_of_bonding": 3, "is_polar": false, "nearest_neighbours_Å": {"O–H": 0.96, "La–F": 2.48}, "neighbours": {"La": "3 F (1 at 2.48 and 2 at 2.55 Å) and 6 O (2 at 2.51, 2 at 2.54 and 2 at 2.59 Å) [LaF₃O₆ tricapped trigonal prism]", "O1": "1 H at 0.96 Å and 3 La (1 at 2.51 and 2 at 2.54 Å)", "O2": "1 H at 0.96 Å and 3 La (1 at 2.51 and 2 at 2.59 Å)", "H1": "1 O at 0.96 Å", "H2": "1 O at 0.96 Å, facing 1 O at 2.97 Å (O–H···O 168°, beyond van der Waals contact)", "F": "3 La (1 at 2.48 and 2 at 2.55 Å)"}, "shortest_distances_of_other_pairs_Å": {"La–La": 3.86}, "lowest_mixture_of_other_formulas": [{"formula": "La(OH)3", "space_group": "P6_3/m", "share_of_atoms": 0.778, "formation_energy_eV_per_atom": -2.086, "structure_is_from": "the Materials Project"}, {"formula": "LaF3", "space_group": "P-3c1", "share_of_atoms": 0.222, "formation_energy_eV_per_atom": -4.508, "structure_is_from": "the Materials Project"}], "energy_above_that_mixture_meV_per_atom": -3}, "structure": {"cell": {"a": 6.369, "b": 3.856, "c": 6.493, "beta": 120.32}, "sites": [["La", "2e", 0.162, 0.25, 0.3277], ["O", "2e", 0.108, 0.25, 0.917], ["O", "2e", 0.8044, 0.25, 0.3914], ["H", "2e", 0.2432, 0.25, 0.8899], ["H", "2e", 0.6415, 0.25, 0.2566], ["F", "2e", 0.5794, 0.25, 0.6806]], "relaxed_in": "r²SCAN", "before_relaxation": {"source": "a calculated one, made by putting other elements into a structure from the Materials Project or the Crystallography Open Database and relaxing it with the learned potential PET-OMat", "space_group": "P2_1/m", "cell": {"a": 6.428, "b": 3.852, "c": 6.547, "beta": 119.4}, "sites": [["La", "2e", 0.1619, 0.25, 0.3264], ["O", "2e", 0.1026, 0.25, 0.9148], ["O", "2e", 0.8094, 0.25, 0.3963], ["H", "2e", 0.2372, 0.25, 0.8858], ["H", "2e", 0.6476, 0.25, 0.2644], ["F", "2e", 0.5744, 0.25, 0.6786]]}}, "notes_on_the_results": {"notes": ["Through its 6 O and 3 F, La shares faces with 2 La, and edges with 6 La.", "The formation energy is relative to double hcp La, O₂ molecules, H₂ molecules and F₂ molecules.", "No moments survive from a start with parallel spins.", "The band gap is direct, at Γ."]}, "run_times": {"relaxation_and_ground_state": ["The learned potential PET-MAD, first guess at the structure, which DFT may not use (12 atoms): 13 s on 4 vCPUs (AMD EPYC).", "r²SCAN single point, 2 runs (12 atoms): 5 s (60 k-points, spin-polarised) and 13 s (288 k-points) on 4 vCPUs.", "r²SCAN relaxation (12 atoms, 60 k-points, 7 steps): 7 s on 4 vCPUs (AMD EPYC).", "r²SCAN single point with band energies (12 atoms, 72 k-points, bands at 137 k-points): 5 s on 16 vCPUs (Intel Xeon).", "r²SCAN single point with band energies (12 atoms, 72 k-points, bands at 5 k-points): 4 s on 4 vCPUs (AMD EPYC).", "Together these used 4.1 vCPU-minutes."]}}